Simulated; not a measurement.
{"formula": "Sc4SnC2Bi", "space_group": "P-6m2", "property": "relaxed structure and formation energy", "method": {"name": "r²SCAN", "program": "dft", "known_error": "On alloys and other crystals with few anions or none in our tests, it missed measured formation enthalpies by 0.05 eV per atom and volumes by 1.5% on average. Its competing phases and elements may have used any of our builds. Put on one zero, their energies agreed within 0.13 meV per atom in nine of ten, but about one magnetic run in fifty ended in another state."}, "notes": ["A learned potential took the relaxation's first steps, and DFT finished it. No distortion of lower symmetry was looked for, except any that an order of spins or orbitals brings, so the crystal may be unstable against one.", "The values with spin–orbit coupling rest on a further run, with no atom moved. All the others leave it out.", "The hull is built from a list of measured and predicted phases of these elements, in the same method. Most of those were relaxed by a learned potential and then loosely by DFT, which in a few left the potential's cell as it was.", "In our tests the cohesive energies of 22 transition metals missed by 0.4 eV per atom on average, and a compound carries its elements' errors in proportion.", "Without spin–orbit coupling, which lowers free atoms of Tl, Pb, Bi and Po, the cohesive energy is too high.", "The states at the Fermi level are averaged over about 0.1 eV.", "A label such as Sc1 counts that element's sites, in the structure's order.", "Our list of phases has no other structure of this formula, so none was compared.", "r²SCAN puts grey tin, the reference for Sn, about 0.1 eV per atom too far below white tin, the metal (against the real difference in Mehl et al., arXiv:2010.07168). So a metal's formation energy can be about 0.1 eV too high for each Sn atom, as our fit to measured intermetallics also finds, with a wide scatter. That changes its energy above the hull only where elemental Sn is a competing phase."], "values": {"formation_energy_eV_per_atom": -0.784, "energy_above_hull_meV_per_atom": 0, "cohesive_energy_eV_per_atom": 5.39, "band_gap_eV": 0.0, "states_at_fermi_level_per_eV_per_atom": 0.44, "unenhanced_sommerfeld_coefficient_mJ_per_K2_per_mol_of_atoms": 1.03, "density_g_per_cm3": 5.95, "volume_Å3_per_atom": 18.53, "magnetic_order": "none", "formation_energy_with_spin_orbit_eV_per_atom": -0.776, "band_gap_with_spin_orbit_eV": 0.0, "states_at_fermi_level_with_spin_orbit_per_eV_per_atom": 0.45, "dimensions_of_bonding": 3, "is_polar": false, "nearest_neighbours_Å": {"Sc–C": 2.28, "Sc–Sn": 3.14, "Sc–Bi": 3.2}, "neighbours": {"Sc1": "3 C at 2.28 Å, 9 Sc (3 at 3.09 and 6 at 3.41 Å) and 3 Bi at 3.20 Å", "Sc2": "3 C at 2.33 Å, 9 Sc (3 at 3.09 and 6 at 3.41 Å) and 3 Sn at 3.14 Å", "Sn": "6 Sc at 3.14 Å and 6 Sn at 3.41 Å [anticuboctahedron]", "C": "6 Sc (3 at 2.28 and 3 at 2.33 Å) [CSc₆ octahedron, angles 84 to 97°]", "Bi": "6 Sc at 3.20 Å and 6 Bi at 3.41 Å [anticuboctahedron]"}, "lowest_mixture_of_other_formulas": [{"formula": "Sc2CBi", "space_group": "P6_3/mmc", "share_of_atoms": 0.5, "formation_energy_eV_per_atom": -0.779, "structure_is_from": "OQMD"}, {"formula": "Sc2SnC", "space_group": "P6_3/mmc", "share_of_atoms": 0.5, "formation_energy_eV_per_atom": -0.786, "structure_is_from": "OQMD"}], "energy_above_that_mixture_meV_per_atom": -1}, "structure": {"cell": {"a": 3.412, "c": 14.706}, "sites": [["Sc", "2g", 0, 0, 0.3287], ["Sc", "2h", "1/3", "2/3", 0.1664], ["Sn", "1a", 0, 0, 0], ["C", "2i", "2/3", "1/3", 0.2506], ["Bi", "1d", "1/3", "2/3", 0.5]], "relaxed_in": "r²SCAN", "before_relaxation": {"source": "a calculated one from the Open Quantum Materials Database", "space_group": "P-6m2", "cell": {"a": 3.413, "c": 14.792}, "sites": [["Sc", "2g", 0, 0, 0.3293], ["Sc", "2h", "1/3", "2/3", 0.1679], ["Sn", "1a", 0, 0, 0], ["C", "2i", "2/3", "1/3", 0.251], ["Bi", "1d", "1/3", "2/3", 0.5]]}}, "notes_on_the_results": {"notes": ["Through its 3 C, each Sc shares edges with 3 Sc, and corners with 9 Sc (Sc–C–Sc 94 to 178°). That count leaves out Sn and Bi.", "The formation energy is relative to hcp Sc (ferromagnetic in r²SCAN, unlike the real metal; the moments lower that metal by about 40 meV per Sc atom), grey Sn, graphite and rhombohedral Bi.", "No lower state came from starting with parallel spins."]}, "run_times": {"relaxation_and_ground_state": ["The learned potential PET-MAD, first guess at the structure, which DFT may not use (8 atoms): 18 s on 4 vCPUs (AMD EPYC).", "r²SCAN single point, 5 runs (8 atoms): from 8 s (300 k-points, light settings) to 17 s (900 k-points) on 4 vCPUs (AMD EPYC), summing to 64 s.", "r²SCAN relaxation (8 atoms, 363 k-points, 5 steps): 23 s on 4 vCPUs (AMD EPYC).", "r²SCAN single point with band energies (8 atoms, 432 k-points, bands at 144 k-points): 32 s on 4 vCPUs (AMD EPYC).", "r²SCAN single point with density of states (8 atoms, 162 k-points, 1,296-point k-mesh for the density of states): 20 s on 4 vCPUs (AMD EPYC).", "r²SCAN+SOC single point with density of states (8 atoms, 162 k-points, 1,296-point k-mesh for the density of states): 18 s on 16 vCPUs (AMD EPYC).", "Together these used 15 vCPU-minutes."]}}